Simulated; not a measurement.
{"formula": "BiZrO4", "space_group": "Cmmm", "property": "plasma frequency and Fermi velocity", "method": {"name": "r²SCAN", "program": "The DFT code and BoltzTraP2 26.3.1", "known_error": "In our tests on 28 metals, its plasma frequencies missed the measured ones by 13% in the median and were mostly too high, most of all in the magnets Fe and FeSn, at 1.7 and 2.6 times the measured."}, "notes": ["BoltzTraP2 interpolated the bands from 980 irreducible k-points. The sums over the Fermi surface are at 300 K, without spin–orbit coupling. The plasma frequency is Drude's, unscreened. All electrons are taken to have one mean free path λ, which isn't calculated. Correlations that make electrons heavier are left out."], "caution": "The crystal's structure or ground state is in some doubt; see the notes after the results.", "values": {"plasma_frequency_eV": 2.34, "rms_fermi_velocity_1e5_m_per_s": 3.52, "resistivity_times_mean_free_path_1e-16_ohm_m2": 32.3, "lowest_plasma_frequency_eV": 0.98, "highest_plasma_frequency_eV": 2.81, "resistivity_times_mean_free_path_along_best_axis_1e-16_ohm_m2": 22.4, "resistivity_times_mean_free_path_along_worst_axis_1e-16_ohm_m2": 148}, "structure": {"cell": {"a": 7.062, "b": 7.059, "c": 3.387}, "sites": [["Bi", "2a", 0, 0, 0], ["Zr", "2c", 0.5, 0, 0.5], ["O", "4g", 0.3174, 0, 0], ["O", "4j", 0, 0.2013, 0.5]], "relaxed_in": "r²SCAN", "starting_structure": "a calculated one from the Alexandria database"}, "ground_state": {"method": "r²SCAN", "program": "dft", "energy_above_hull_meV_per_atom": 118, "magnetic_order": "none"}, "notes_on_the_results": {"notes": ["The plasma frequency is 2.81 eV along c, 2.75 along a and 0.98 along b, with a root mean square of 2.34. On their own k-mesh, these sums have 0.24 states per eV and atom at the Fermi level.", "The resistivity times λ is 22.4 × 10⁻¹⁶ Ω m² along c, 24.1 along a and 148 along b, with a harmonic mean of 32.3.", "The remaining notes are on the crystal's structure and ground state.", "Another structure of this formula, one from the Materials Project in space group P-1, lies 74 meV per atom below the crystal.", "By the formula's charges, its Bi has a partly filled s shell, so in the real crystal those ions may split into two valences and open a gap. In our tests BaBiO₃, SrBiO₃ and BiO₂ were metals with one Bi site, but had gaps in lower forms with two."]}, "run_times": {"this_property": ["r²SCAN single point with band energies, 3 runs (6 atoms, 512 k-points): from 14 s (bands at 155 k-points) to 14 s (bands at 320 k-points) on 4 vCPUs (AMD EPYC), summing to 42 s.", "r²SCAN single point with band energies, 2 runs (6 atoms, 512 k-points): 6 s (bands at 396 k-points) and 8 s (bands at 980 k-points) on 16 vCPUs (AMD EPYC).", "BoltzTraP2, band interpolation and Boltzmann transport, 3 runs (6 atoms, 1 band): from 3 s (155 irreducible k-points) to 7 s (980 irreducible k-points) on 4 vCPUs (AMD EPYC), summing to 14 s.", "Together these used 7.5 vCPU-minutes."]}}